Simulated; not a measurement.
{"formula": "CrFe7", "space_group": "I4/mmm", "property": "magnetic moments under pressure", "method": {"name": "r²SCAN, from cells of slightly less and more volume with the shape and atoms relaxed, at 0 K", "program": "dft", "known_error": "In our tests of r²SCAN on three strongly magnetic metals, the net moment's fall with pressure was within 12% of the measured one in two of them, but three times too small in YFe₂, and in 29 crystals whose d ln m/d ln V was 1 or more, another meta-GGA found no magnetic order in half, and typically differed by a factor of two in the rest."}, "notes": ["The remaining notes are on the crystal's structure and ground state.", "r²SCAN puts the magnetic metals Cr, Fe and Co too low in energy beside many of their compounds, so one that has been made can seem unstable, most of all where that element is among its competing phases.", "r²SCAN can give a metal moments that are too large, or that the real one lacks, and can choose the wrong order."], "structure": {"cell": {"a": 4.043, "c": 11.505}, "sites": [["Cr", "2a", 0, 0, 0], ["Fe", "2b", 0, 0, 0.5], ["Fe", "4e", 0, 0, 0.251], ["Fe", "8g", 0, 0.5, 0.1267]], "relaxed_in": "r²SCAN", "starting_structure": "a calculated one from the Alexandria database"}, "values": {"log_moment_slope_with_log_volume": 0.91, "hydrostatic_bulk_modulus_GPa": 154}, "ground_state": {"method": "r²SCAN", "program": "dft", "energy_above_hull_meV_per_atom": 31, "magnetic_order": "ferrimagnetic"}, "notes_on_the_results": {"notes": ["With 2% less and more volume (steps of 0.02 in ln V), and the shape and atoms relaxed, in the same magnetic order, the pressure changes by +3.27 and −2.91 GPa, which is a bulk modulus of 154 GPa. Each 1% of volume changes a by 0.33% and c by 0.34%.", "The integral of the spin density's size, which is 2.81 μB per atom, changes by −1.80% when squeezed and by +1.83% when stretched, so d ln m/d ln V is 0.91. The net moment changes by −0.122 and +0.141 μB per formula unit."]}, "run_times": {"this_property": ["r²SCAN relaxation in a fixed cell, 5 runs (8 atoms, 864 k-points, spin-polarised): from 12 s (1 step) to 19 s (3 steps) on 16 vCPUs (AMD EPYC), summing to 74 s."]}}